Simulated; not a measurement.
{"formula": "MnV2S6", "space_group": "C2/m", "property": "magnetic moments under pressure", "method": {"name": "r²SCAN+rVV10, from cells of slightly less and more volume with the shape and atoms relaxed, at 0 K", "program": "dft", "known_error": "In our tests of r²SCAN on three strongly magnetic metals, the net moment's fall with pressure was within 12% of the measured one in two of them, but three times too small in YFe₂, and in 29 crystals whose d ln m/d ln V was 1 or more, another meta-GGA found no magnetic order in half, and typically differed by a factor of two in the rest."}, "notes": ["Its molecules, chains or layers are only weakly bound to one another, so the modulus, and any slope per GPa, is rough.", "The remaining notes are on the crystal's structure and ground state.", "r²SCAN+rVV10 can give a metal moments that are too large, or that the real one lacks, and can choose the wrong order."], "caution": "The crystal's structure or ground state is in some doubt; see the notes after the results.", "structure": {"cell": {"a": 15.097, "b": 3.262, "c": 7, "beta": 107.49}, "sites": [["Mn", "2a", 0, 0, 0], ["V", "4i", 0.3258, 0, 0.651], ["S", "4i", 0.1623, 0, 0.0969], ["S", "4i", 0.166, 0, 0.5864], ["S", "4i", 0.4939, 0, 0.7603]], "relaxed_in": "r²SCAN+rVV10", "starting_structure": "a calculated one from the Alexandria database"}, "values": {"log_moment_slope_with_log_volume": 0.33, "hydrostatic_bulk_modulus_GPa": 34.7}, "ground_state": {"method": "r²SCAN+rVV10", "program": "dft", "energy_above_hull_meV_per_atom": 22, "magnetic_order": "ferromagnetic", "kind_of_order_is_decided_in_this_method": false}, "notes_on_the_results": {"notes": ["With 2% less and more volume (steps of 0.02 in ln V), and the shape and atoms relaxed, in the same magnetic order, the pressure changes by +0.77 and −0.61 GPa, which is a bulk modulus of 34.7 GPa. Each 1% of volume changes a by 0.51%, b by 0.13% and c by 0.55%, and the angles too.", "The integral of the spin density's size, which is 0.77 μB per atom, changes by −0.68% when squeezed and by +0.63% when stretched, so d ln m/d ln V is 0.33. The net moment doesn't change.", "The remaining notes are on the crystal's structure and ground state.", "The magnetic order is undecided, since the lowest states are too close to rank with confidence.", "The ground state's bands, in r²SCAN+rVV10, touch or overlap only slightly, and that functional can close a real gap."]}, "run_times": {"this_property": ["r²SCAN+rVV10 relaxation in a fixed cell, 9 runs (9 atoms, 525 k-points, spin-polarised): from 20 s to 56 s (both of those: 4 steps) on 16 vCPUs (AMD EPYC), summing to 5.0 min."]}}